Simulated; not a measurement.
{"material": "amorphous Ca₀.₉Sc₀.₁O₁.₀₅ on Ge", "family": "amorphous insulators on silicon, germanium and other cubic channels", "design": {"channel": "Ge", "host": "Ca", "guest": "Sc", "share": 0.1, "nitrogen": 0}, "what": "one periodic stack of amorphous Ca₀.₉Sc₀.₁O₁.₀₅ and Ge(001), with two interfaces", "formula": "Ca59Sc6Ge88O84", "method": "A stack is periodic, with two abrupt interfaces on Ge(001), and has no native oxide, interlayer, hydrogen or fixed charge. The insulator has just enough extra anions to take the electrons of the faces' cut bonds. The insulator was melted and quenched between the faces by the learned potential PET-MAD, with every mass set to 25 u, under restraints that keep the channel whole, its back bonds free of anions, the anions apart and the film unpolarised. Then r²SCAN relaxed it for up to about eight steps at one k-point, with the channel's inner planes held, and lined up the two sides by the potentials at their atoms. The insulator's edges are medians over 6 cells of the glass alone, which PET-MAD quenched and r²SCAN relaxed. They are from PBE0 with 1/ε∞ of exact exchange, in one snapshot of PET-MAD's zero-point and 300 K vibrations. The channel's edges are HSE06's at r²SCAN's lattice, with the valence edge raised as spin–orbit coupling raises r²SCAN's. The code is our DFT code, but for the channel's lattice and spin–orbit shift and the glass's ε∞, which are VASP's.", "check_against_measurements": {"summary": "This method failed its check, against internal photoemission from one group on 12 channels and photoemission from seven groups on silicon. Between channels, a change in the insulator's conduction edge over the channel's valence edge was 0.68 eV off (root mean square), where 0.5 was allowed and predicting no change gives 0.70. A change of insulator was 0.69 eV off for electrons, against 0.64, and 0.87 for holes, against 0.92. Without silica, both were about twice as far off as predicting no change. Against internal photoemission, the conduction edges of insulators other than silica lay 0.5 eV too low on silicon, on average, and 0.5 eV too high on germanium. Barriers for holes were 0.7 eV too high on average, and Al₂O₃'s and HfO₂'s on silicon 0.9 to 2.3 eV too high. Nine of the alloy channels weren't compared, SiGe among them. The channel's gap, which the barrier for electrons subtracts, is unchecked, as are the density, the permittivity and the bonds.", "properties": {}}, "caveats": ["The potential feels no long-range field, and it sets where the ions near the interface end up, and so the interface's dipole. Melting eight pairs again in r²SCAN moved their mean barriers by up to 0.7 eV, and the standard errors leave that out.", "A stack has a gap if r²SCAN gives it over 0.3 eV at its one k-point. The others are averaged in, and the mean is unsound if they are the majority.", "By our own rule, a cell is partly crystallised if its cations' strongest Bragg peak is over half a perfect crystal's. Glassy ones have 0.15 to 0.4 of it, and some lie between.", "The hybrid's gaps of these glasses can miss those of real films by about 2 eV either way. Silica's is 9.9 eV against a measured 8.9 (Afanas'ev and Stesmans, 2000)."], "this_stack": {"electron_barrier_ev": 2.401, "hole_barrier_ev": 1.951, "r2scan_gap_at_one_k_point_ev": 0.944}, "mean_of_all_stacks": {"electron_barrier_ev": 2.109, "hole_barrier_ev": 2.244, "percent_with_a_gap": 80.0}, "partly_crystallised": false, "strongest_bragg_peak_of_the_cations": 0.29, "mean_atom_of_the_channel_faces": {"bonds_to_insulator_anions": 2.0, "bonds_to_insulator_cations": 0.0, "bonds_along_the_face": 0.0, "share_with_under_four_bonds": 0.0}, "largest_force_left_ev_angstrom": 0.141, "quench_ps": 13.8, "structure_from_learned_potential": {"lattice_angstrom": [[11.361, 0.0, 0.0], [0.0, 11.361, 0.0], [0.0, 0.0, 35.32]], "sites_fractional": [["Ge", 0.0432, 0.0146, 0.4063], ["Ge", 0.2417, 0.2286, 0.3999], ["Ge", 0.9962, 0.485, 0.3994], ["Ge", 0.2777, 0.7593, 0.4021], ["Ge", 0.483, 0.9833, 0.4065], ["Ge", 0.7843, 0.2727, 0.4046], ["Ge", 0.5324, 0.5242, 0.4032], ["Ge", 0.7407, 0.7354, 0.4086], ["Ge", 0.1302, 0.3696, 0.3603], ["Ge", 0.3805, 0.1171, 0.3614], ["Ge", 0.1359, 0.873, 0.3628], ["Ge", 0.3877, 0.6236, 0.3616], ["Ge", 0.6381, 0.377, 0.3636], ["Ge", 0.8878, 0.1207, 0.3666], ["Ge", 0.6297, 0.8752, 0.3669], ["Ge", 0.8749, 0.6273, 0.3644], ["Ge", 1.0, 0.2473, 0.3221], ["Ge", 0.2525, 0.9996, 0.3211], ["Ge", 0.001, 0.752, 0.3238], ["Ge", 0.2539, 0.5016, 0.3225], ["Ge", 0.5037, 0.2526, 0.3237], ["Ge", 0.753, 0.0017, 0.3254], ["Ge", 0.5065, 0.7553, 0.3226], ["Ge", 0.7538, 0.504, 0.322], ["Ge", 0.125, 0.125, 0.2814], ["Ge", 0.375, 0.375, 0.2814], ["Ge", 0.125, 0.625, 0.2814], ["Ge", 0.375, 0.875, 0.2814], ["Ge", 0.625, 0.125, 0.2814], ["Ge", 0.875, 0.375, 0.2814], ["Ge", 0.625, 0.625, 0.2814], ["Ge", 0.875, 0.875, 0.2814], ["Ge", 0.0, 0.0, 0.2412], ["Ge", 0.25, 0.25, 0.2412], ["Ge", 0.0, 0.5, 0.2412], ["Ge", 0.25, 0.75, 0.2412], ["Ge", 0.5, 0.0, 0.2412], ["Ge", 0.75, 0.25, 0.2412], ["Ge", 0.5, 0.5, 0.2412], ["Ge", 0.75, 0.75, 0.2412], ["Ge", 0.125, 0.375, 0.201], ["Ge", 0.375, 0.125, 0.201], ["Ge", 0.125, 0.875, 0.201], ["Ge", 0.375, 0.625, 0.201], ["Ge", 0.625, 0.375, 0.201], ["Ge", 0.875, 0.125, 0.201], ["Ge", 0.625, 0.875, 0.201], ["Ge", 0.875, 0.625, 0.201], ["Ge", 0.0, 0.25, 0.1608], ["Ge", 0.25, 0.0, 0.1608], ["Ge", 0.0, 0.75, 0.1608], ["Ge", 0.25, 0.5, 0.1608], ["Ge", 0.5, 0.25, 0.1608], ["Ge", 0.75, 0.0, 0.1608], ["Ge", 0.5, 0.75, 0.1608], ["Ge", 0.75, 0.5, 0.1608], ["Ge", 0.125, 0.125, 0.1206], ["Ge", 0.375, 0.375, 0.1206], ["Ge", 0.125, 0.625, 0.1206], ["Ge", 0.375, 0.875, 0.1206], ["Ge", 0.625, 0.125, 0.1206], ["Ge", 0.875, 0.375, 0.1206], ["Ge", 0.625, 0.625, 0.1206], ["Ge", 0.875, 0.875, 0.1206], ["Ge", 0.0021, 0.9981, 0.0768], ["Ge", 0.2552, 0.2484, 0.0794], ["Ge", 0.0048, 0.4964, 0.0804], ["Ge", 0.252, 0.7498, 0.0816], ["Ge", 0.5076, 0.9956, 0.0797], ["Ge", 0.7605, 0.2439, 0.0786], ["Ge", 0.5009, 0.4999, 0.0777], ["Ge", 0.7492, 0.7513, 0.0782], ["Ge", 0.1397, 0.3814, 0.0392], ["Ge", 0.3843, 0.1213, 0.0411], ["Ge", 0.1358, 0.871, 0.0394], ["Ge", 0.3748, 0.6372, 0.0387], ["Ge", 0.6371, 0.3715, 0.0394], ["Ge", 0.8863, 0.125, 0.0321], ["Ge", 0.6344, 0.8813, 0.0349], ["Ge", 0.8804, 0.6241, 0.0415], ["Ge", 0.0101, 0.2752, 0.9956], ["Ge", 0.2725, 0.9873, 0.0002], ["Ge", 0.0212, 0.7292, 0.002], ["Ge", 0.2341, 0.5332, 0.9964], ["Ge", 0.5297, 0.2244, 0.0014], ["Ge", 0.7423, 0.0192, 0.9884], ["Ge", 0.4816, 0.7796, 0.997], ["Ge", 0.7804, 0.4848, 0.9992], ["O", 0.2256, 0.0607, 0.8406], ["O", 0.5732, 0.971, 0.8369], ["O", 0.8708, 0.1172, 0.6046], ["O", 0.5497, 0.5261, 0.9008], ["Sc", 0.9471, 0.8873, 0.9179], ["O", 0.4327, 0.1975, 0.8146], ["O", 0.188, 0.5686, 0.5989], ["O", 0.7471, 0.5209, 0.9512], ["O", 0.9046, 0.2916, 0.6777], ["O", 0.2918, 0.052, 0.5185], ["O", 0.0877, 0.8527, 0.8863], ["Ca", 0.1694, 0.5442, 0.5353], ["Ca", 0.2568, 0.06, 0.5874], ["O", 0.0014, 0.6915, 0.65], ["O", 0.1124, 0.1856, 0.5662], ["Ca", 0.497, 0.0234, 0.52], ["O", 0.8463, 0.7923, 0.8846], ["Ca", 0.7716, 0.3085, 0.631], ["Ca", 0.3702, 0.0062, 0.7993], ["Ca", 0.118, 0.1397, 0.4999], ["O", 0.2184, 0.308, 0.8848], ["O", 0.893, 0.4053, 0.769], ["O", 0.9631, 0.8714, 0.8018], ["Ca", 0.5418, 0.024, 0.9078], ["Ca", 0.0665, 0.7412, 0.5867], ["Ca", 0.2521, 0.9539, 0.9042], ["O", 0.9678, 0.5654, 0.5188], ["Ca", 0.5759, 0.1439, 0.7058], ["Ca", 0.8157, 0.7304, 0.6403], ["Ca", 0.8971, 0.3821, 0.8344], ["O", 0.6112, 0.2039, 0.6461], ["O", 0.4731, 0.474, 0.446], ["Ca", 0.1992, 0.3103, 0.7029], ["Ca", 0.9768, 0.3974, 0.4844], ["O", 0.9907, 0.0733, 0.9042], ["O", 0.5147, 0.0492, 0.4494], ["Ca", 0.6771, 0.3681, 0.8983], ["Ca", 0.1357, 0.1758, 0.7837], ["Sc", 0.0483, 0.2364, 0.8922], ["O", 0.707, 0.0088, 0.5336], ["Ca", 0.0225, 0.0111, 0.8432], ["Ca", 0.0629, 0.9187, 0.7503], ["O", 0.2, 0.1876, 0.651], ["O", 0.4624, 0.9826, 0.5876], ["O", 0.3931, 0.2377, 0.7084], ["O", 0.2357, 0.0141, 0.7544], ["O", 0.5646, 0.7059, 0.6881], ["Ca", 0.5186, 0.4996, 0.9616], ["O", 0.6157, 0.1124, 0.9779], ["Ca", 0.5016, 0.6286, 0.4932], ["O", 0.7491, 0.3239, 0.562], ["Ca", 0.4307, 0.2811, 0.6437], ["O", 0.6469, 0.1792, 0.8902], ["O", 0.0228, 0.9499, 0.4507], ["Ca", 0.9607, 0.4813, 0.6564], ["Ca", 0.4553, 0.8141, 0.7291], ["Ca", 0.5128, 0.2555, 0.4497], ["Ca", 0.0142, 0.7123, 0.845], ["O", 0.207, 0.348, 0.7665], ["Ca", 0.4071, 0.3185, 0.7671], ["Ca", 0.2962, 0.0611, 0.6969], ["O", 0.9273, 0.2009, 0.5095], ["O", 0.1622, 0.3636, 0.5011], ["Ca", 0.6921, 0.4143, 0.7711], ["O", 0.7768, 0.9903, 0.9401], ["Ca", 0.8196, 0.6913, 0.513], ["Ca", 0.3744, 0.5276, 0.5926], ["O", 0.0789, 0.297, 0.9509], ["O", 0.3493, 0.5842, 0.8461], ["Ca", 0.0552, 0.7427, 0.4803], ["Ca", 0.1662, 0.3372, 0.6054], ["Ca", 0.965, 0.4762, 0.9302], ["O", 0.8176, 0.0626, 0.8457], ["Ca", 0.3049, 0.6516, 0.7864], ["Sc", 0.4974, 0.8164, 0.8413], ["O", 0.3759, 0.1184, 0.9052], ["O", 0.6261, 0.6355, 0.4248], ["Ca", 0.8554, 0.932, 0.572], ["Ca", 0.34, 0.8098, 0.57], ["Ca", 0.3767, 0.6464, 0.9053], ["Ca", 0.0646, 0.4937, 0.7543], ["O", 0.4742, 0.3063, 0.9639], ["O", 0.773, 0.5231, 0.6341], ["Ca", 0.5904, 0.5875, 0.6406], ["Ca", 0.5399, 0.5311, 0.836], ["O", 0.699, 0.8876, 0.6178], ["Ca", 0.64, 0.1641, 0.8244], ["Ca", 0.1829, 0.4708, 0.8445], ["Sc", 0.9413, 0.2302, 0.5672], ["Ca", 0.8722, 0.2358, 0.7369], ["O", 0.8927, 0.3794, 0.421], ["O", 0.2127, 0.0625, 0.9625], ["O", 0.1251, 0.4797, 0.6909], ["O", 0.0672, 0.5302, 0.4406], ["O", 0.4808, 0.7025, 0.6015], ["Ca", 0.3026, 0.8686, 0.4864], ["Ca", 0.5182, 0.865, 0.6434], ["Ca", 0.618, 0.7826, 0.5639], ["O", 0.414, 0.8405, 0.8901], ["Ca", 0.6864, 0.6822, 0.9082], ["O", 0.5272, 0.2416, 0.5118], ["Ca", 0.3308, 0.2847, 0.526], ["O", 0.9469, 0.7989, 0.966], ["Ca", 0.6454, 0.0711, 0.5996], ["O", 0.971, 0.377, 0.5985], ["O", 0.8378, 0.7253, 0.578], ["Ca", 0.8383, 0.5138, 0.572], ["O", 0.3718, 0.8769, 0.4205], ["O", 0.0214, 0.1049, 0.727], ["O", 0.0072, 0.5151, 0.871], ["O", 0.3125, 0.5048, 0.9546], ["O", 0.1037, 0.6104, 0.9782], ["O", 0.1931, 0.8825, 0.6061], ["O", 0.6332, 0.7108, 0.845], ["O", 0.4694, 0.8152, 0.5164], ["O", 0.8944, 0.3821, 0.9869], ["Ca", 0.7276, 0.1994, 0.5114], ["Ca", 0.2656, 0.4736, 0.4571], ["Ca", 0.287, 0.2575, 0.9447], ["O", 0.8019, 0.7809, 0.4515], ["O", 0.1356, 0.1346, 0.4234], ["O", 0.193, 0.7429, 0.5265], ["O", 0.2421, 0.7042, 0.4471], ["Sc", 0.8119, 0.1261, 0.8966], ["O", 0.6541, 0.5887, 0.5328], ["Ca", 0.7691, 0.8762, 0.8317], ["O", 0.6741, 0.2235, 0.7554], ["O", 0.9343, 0.8558, 0.5189], ["O", 0.8779, 0.3003, 0.898], ["O", 0.7162, 0.2313, 0.4465], ["Ca", 0.1887, 0.6473, 0.6652], ["O", 0.47, 0.9769, 0.695], ["O", 0.1212, 0.6087, 0.8001], ["Ca", 0.4442, 0.5539, 0.7098], ["O", 0.3742, 0.8825, 0.9778], ["O", 0.3053, 0.6861, 0.7192], ["Ca", 0.842, 0.9625, 0.4796], ["O", 0.3793, 0.4997, 0.5244], ["O", 0.0313, 0.2302, 0.8352], ["O", 0.4149, 0.8148, 0.7914], ["Sc", 0.3245, 0.1917, 0.8594], ["Ca", 0.0008, 0.1351, 0.6588], ["O", 0.36, 0.3247, 0.5862], ["O", 0.5007, 0.4925, 0.7684], ["O", 0.317, 0.2889, 0.4379], ["O", 0.44, 0.4733, 0.6519], ["O", 0.5336, 0.7036, 0.9572], ["Ca", 0.5714, 0.4051, 0.5444], ["O", 0.6911, 0.3875, 0.8337]]}, "structure_after_r2scan": {"lattice_angstrom": [[11.361, 0.0, 0.0], [0.0, 11.361, 0.0], [0.0, 0.0, 35.32]], "sites_fractional": [["Ge", 0.0355, 0.0044, 0.4051], ["Ge", 0.2244, 0.2274, 0.4], ["Ge", 0.9769, 0.4845, 0.3998], ["Ge", 0.2741, 0.7532, 0.4008], ["Ge", 0.4695, 0.9783, 0.4062], ["Ge", 0.7665, 0.2698, 0.4026], ["Ge", 0.5292, 0.5191, 0.4034], ["Ge", 0.7335, 0.7342, 0.404], ["Ge", 0.1195, 0.3727, 0.3614], ["Ge", 0.371, 0.1184, 0.3622], ["Ge", 0.1319, 0.8666, 0.362], ["Ge", 0.3864, 0.62, 0.3613], ["Ge", 0.6306, 0.3761, 0.3612], ["Ge", 0.8782, 0.1161, 0.3675], ["Ge", 0.6197, 0.8755, 0.3659], ["Ge", 0.8684, 0.6263, 0.3617], ["Ge", 0.9952, 0.2441, 0.3226], ["Ge", 0.249, 0.9967, 0.3208], ["Ge", 0.9983, 0.7492, 0.3221], ["Ge", 0.2502, 0.4988, 0.3224], ["Ge", 0.4981, 0.2492, 0.3227], ["Ge", 0.7484, 0.9993, 0.3243], ["Ge", 0.5032, 0.7519, 0.3217], ["Ge", 0.7498, 0.5012, 0.3204], ["Ge", 0.125, 0.125, 0.2814], ["Ge", 0.375, 0.375, 0.2814], ["Ge", 0.125, 0.625, 0.2814], ["Ge", 0.375, 0.875, 0.2814], ["Ge", 0.625, 0.125, 0.2814], ["Ge", 0.875, 0.375, 0.2814], ["Ge", 0.625, 0.625, 0.2814], ["Ge", 0.875, 0.875, 0.2814], ["Ge", 0.0, 0.0, 0.2412], ["Ge", 0.25, 0.25, 0.2412], ["Ge", 0.0, 0.5, 0.2412], ["Ge", 0.25, 0.75, 0.2412], ["Ge", 0.5, 0.0, 0.2412], ["Ge", 0.75, 0.25, 0.2412], ["Ge", 0.5, 0.5, 0.2412], ["Ge", 0.75, 0.75, 0.2412], ["Ge", 0.125, 0.375, 0.201], ["Ge", 0.375, 0.125, 0.201], ["Ge", 0.125, 0.875, 0.201], ["Ge", 0.375, 0.625, 0.201], ["Ge", 0.625, 0.375, 0.201], ["Ge", 0.875, 0.125, 0.201], ["Ge", 0.625, 0.875, 0.201], ["Ge", 0.875, 0.625, 0.201], ["Ge", 0.0, 0.25, 0.1608], ["Ge", 0.25, 0.0, 0.1608], ["Ge", 0.0, 0.75, 0.1608], ["Ge", 0.25, 0.5, 0.1608], ["Ge", 0.5, 0.25, 0.1608], ["Ge", 0.75, 0.0, 0.1608], ["Ge", 0.5, 0.75, 0.1608], ["Ge", 0.75, 0.5, 0.1608], ["Ge", 0.125, 0.125, 0.1206], ["Ge", 0.375, 0.375, 0.1206], ["Ge", 0.125, 0.625, 0.1206], ["Ge", 0.375, 0.875, 0.1206], ["Ge", 0.625, 0.125, 0.1206], ["Ge", 0.875, 0.375, 0.1206], ["Ge", 0.625, 0.625, 0.1206], ["Ge", 0.875, 0.875, 0.1206], ["Ge", 0.9987, 0.0002, 0.0781], ["Ge", 0.2513, 0.2512, 0.0801], ["Ge", 0.9995, 0.4992, 0.0807], ["Ge", 0.2486, 0.7518, 0.0822], ["Ge", 0.5043, 0.9979, 0.08], ["Ge", 0.7562, 0.2454, 0.0791], ["Ge", 0.4963, 0.5026, 0.0793], ["Ge", 0.7464, 0.7531, 0.0791], ["Ge", 0.1298, 0.38, 0.0398], ["Ge", 0.376, 0.122, 0.0419], ["Ge", 0.1282, 0.8716, 0.0409], ["Ge", 0.3683, 0.635, 0.0397], ["Ge", 0.6246, 0.3713, 0.0417], ["Ge", 0.8772, 0.122, 0.0332], ["Ge", 0.6258, 0.878, 0.0357], ["Ge", 0.8719, 0.6245, 0.0415], ["Ge", 0.9928, 0.2755, 0.9982], ["Ge", 0.2632, 0.9876, 0.0017], ["Ge", 0.0124, 0.7323, 0.0033], ["Ge", 0.2231, 0.5324, 0.9984], ["Ge", 0.5175, 0.2284, 0.0025], ["Ge", 0.7283, 0.0186, 0.991], ["Ge", 0.4714, 0.7784, 0.9978], ["Ge", 0.7626, 0.4838, 0.0018], ["O", 0.1921, 0.0415, 0.8491], ["O", 0.5425, 0.9621, 0.8419], ["O", 0.7827, 0.1316, 0.5965], ["O", 0.5166, 0.5174, 0.9004], ["Sc", 0.9159, 0.8804, 0.9179], ["O", 0.3848, 0.1863, 0.8148], ["O", 0.1418, 0.5514, 0.5916], ["O", 0.7195, 0.5122, 0.9541], ["O", 0.8204, 0.2894, 0.6753], ["O", 0.2377, 0.0631, 0.516], ["O", 0.0502, 0.8406, 0.8851], ["Ca", 0.1145, 0.5423, 0.5302], ["Ca", 0.1941, 0.0518, 0.5829], ["O", 0.9257, 0.6659, 0.6319], ["O", 0.0418, 0.1769, 0.5665], ["Ca", 0.438, 0.0191, 0.5167], ["O", 0.8048, 0.7893, 0.8859], ["Ca", 0.6997, 0.3012, 0.6281], ["Ca", 0.2959, 0.0095, 0.7969], ["Ca", 0.0685, 0.1526, 0.4997], ["O", 0.188, 0.3026, 0.8881], ["O", 0.8706, 0.3525, 0.769], ["O", 0.9148, 0.8611, 0.802], ["Ca", 0.5052, 0.0086, 0.9075], ["Ca", 0.9884, 0.7523, 0.5705], ["Ca", 0.2158, 0.9439, 0.9051], ["O", 0.9128, 0.5794, 0.5173], ["Ca", 0.5084, 0.1302, 0.7035], ["Ca", 0.7419, 0.7247, 0.6328], ["Ca", 0.8572, 0.3652, 0.8354], ["O", 0.5424, 0.1956, 0.6438], ["O", 0.4715, 0.4658, 0.4463], ["Ca", 0.1877, 0.3653, 0.6929], ["Ca", 0.9055, 0.4043, 0.4859], ["O", 0.9603, 0.0626, 0.9029], ["O", 0.5041, 0.0455, 0.4487], ["Ca", 0.6337, 0.3518, 0.898], ["Ca", 0.0491, 0.2153, 0.7754], ["Sc", 0.02, 0.2258, 0.8938], ["O", 0.6313, 0.9982, 0.5349], ["Ca", 0.9953, 0.0014, 0.841], ["Ca", 0.9915, 0.9212, 0.7478], ["O", 0.1417, 0.2099, 0.652], ["O", 0.3895, 0.9723, 0.5872], ["O", 0.341, 0.2316, 0.7078], ["O", 0.1442, 0.039, 0.7597], ["O", 0.4964, 0.7014, 0.6867], ["Ca", 0.5002, 0.4996, 0.9621], ["O", 0.6105, 0.1201, 0.9814], ["Ca", 0.416, 0.6551, 0.4867], ["O", 0.7416, 0.3543, 0.5334], ["Ca", 0.3619, 0.2652, 0.6402], ["O", 0.6136, 0.1636, 0.8909], ["O", 0.0232, 0.9369, 0.45], ["Ca", 0.8837, 0.4733, 0.6547], ["Ca", 0.3919, 0.8106, 0.7289], ["Ca", 0.4818, 0.2466, 0.4438], ["Ca", 0.9645, 0.7009, 0.8463], ["O", 0.1653, 0.3607, 0.7584], ["Ca", 0.3597, 0.3081, 0.7667], ["Ca", 0.2157, 0.0794, 0.6998], ["O", 0.8717, 0.1489, 0.5059], ["O", 0.0971, 0.3569, 0.4999], ["Ca", 0.6522, 0.3873, 0.7703], ["O", 0.7587, 0.9863, 0.9432], ["Ca", 0.7559, 0.7042, 0.5077], ["Ca", 0.3265, 0.5067, 0.5854], ["O", 0.0514, 0.2879, 0.9522], ["O", 0.3052, 0.5706, 0.8451], ["Ca", 0.9969, 0.7284, 0.4744], ["Ca", 0.1035, 0.3362, 0.5997], ["Ca", 0.9196, 0.4574, 0.9295], ["O", 0.7876, 0.0616, 0.8437], ["Ca", 0.24, 0.6604, 0.7907], ["Sc", 0.4536, 0.8161, 0.8405], ["O", 0.3471, 0.1139, 0.9073], ["O", 0.6253, 0.6316, 0.4219], ["Ca", 0.7851, 0.9395, 0.5682], ["Ca", 0.2732, 0.796, 0.5675], ["Ca", 0.3416, 0.6306, 0.9036], ["Ca", 0.0155, 0.4935, 0.7512], ["O", 0.4612, 0.3041, 0.9638], ["O", 0.6925, 0.514, 0.628], ["Ca", 0.5106, 0.575, 0.6407], ["Ca", 0.4992, 0.5221, 0.8335], ["O", 0.6266, 0.8843, 0.6181], ["Ca", 0.5946, 0.1503, 0.8245], ["Ca", 0.1347, 0.4551, 0.8445], ["Sc", 0.8757, 0.2305, 0.5612], ["Ca", 0.8026, 0.205, 0.7302], ["O", 0.8729, 0.3777, 0.4196], ["O", 0.1933, 0.0589, 0.9653], ["O", 0.0477, 0.4967, 0.6871], ["O", 0.0284, 0.5402, 0.4428], ["O", 0.416, 0.6896, 0.5992], ["Ca", 0.225, 0.8824, 0.4835], ["Ca", 0.4433, 0.8575, 0.642], ["Ca", 0.5496, 0.7843, 0.5606], ["O", 0.3754, 0.8266, 0.8907], ["Ca", 0.6487, 0.6761, 0.9053], ["O", 0.4854, 0.2435, 0.506], ["Ca", 0.2942, 0.2836, 0.521], ["O", 0.9384, 0.8021, 0.9675], ["Ca", 0.5701, 0.06, 0.5981], ["O", 0.9025, 0.3677, 0.5982], ["O", 0.7563, 0.7321, 0.5708], ["Ca", 0.7961, 0.5205, 0.5705], ["O", 0.3546, 0.8772, 0.4208], ["O", 0.9385, 0.0742, 0.7127], ["O", 0.9605, 0.5046, 0.8721], ["O", 0.2953, 0.4965, 0.9564], ["O", 0.1019, 0.6196, 0.9809], ["O", 0.1215, 0.8713, 0.5993], ["O", 0.5862, 0.7044, 0.8434], ["O", 0.3908, 0.8263, 0.5144], ["O", 0.8772, 0.3818, 0.9904], ["Ca", 0.6749, 0.1781, 0.5061], ["Ca", 0.221, 0.468, 0.4568], ["Ca", 0.2668, 0.2551, 0.9458], ["O", 0.7999, 0.7838, 0.4458], ["O", 0.1192, 0.1293, 0.4214], ["O", 0.1342, 0.7395, 0.5199], ["O", 0.2397, 0.6869, 0.4443], ["Sc", 0.7797, 0.1155, 0.8959], ["O", 0.5816, 0.6218, 0.5197], ["Ca", 0.7304, 0.873, 0.8322], ["O", 0.6145, 0.2015, 0.7544], ["O", 0.8904, 0.8552, 0.5191], ["O", 0.8437, 0.2878, 0.8989], ["O", 0.6872, 0.24, 0.4435], ["Ca", 0.1113, 0.6433, 0.6495], ["O", 0.3835, 0.9721, 0.6943], ["O", 0.0627, 0.5937, 0.8022], ["Ca", 0.3932, 0.5502, 0.714], ["O", 0.3711, 0.8889, 0.9799], ["O", 0.2524, 0.6726, 0.727], ["Ca", 0.839, 0.9706, 0.4756], ["O", 0.3198, 0.4961, 0.5155], ["O", 0.0141, 0.2385, 0.8371], ["O", 0.3588, 0.8238, 0.7923], ["Sc", 0.2857, 0.181, 0.8614], ["Ca", 0.9416, 0.1515, 0.6528], ["O", 0.2949, 0.3088, 0.5825], ["O", 0.4726, 0.4721, 0.7677], ["O", 0.2874, 0.2888, 0.4404], ["O", 0.3508, 0.4608, 0.6554], ["O", 0.5187, 0.7034, 0.9576], ["Ca", 0.556, 0.4328, 0.5119], ["O", 0.6508, 0.3724, 0.8333]]}, "definitions": "The barrier for holes is the channel's valence edge less the insulator's, and that for electrons is the insulator's conduction edge less the channel's. By our own rule, the glass's valence edge passes over one filled level for every 20 anions, which in oxides usually puts it 0.2 to 0.7 eV under the highest, and with nitrogen can put it further. Its conduction edge passes over up to as many empty levels that are spread over fewer than ten atoms.", "run_times": ["r²SCAN and HSE06 on the channel's crystal in our DFT code (8 atoms): 44 s on 16 vCPUs (Intel Xeon).", "melt, quench and vibrations of the glass with PET-MAD, 6 runs (115 atoms): 2,684 to 2,909 s each on 4 vCPUs (AMD EPYC).", "r²SCAN relaxation of the glass in our DFT code, 6 runs (115 atoms): 146 to 559 s each on 16 vCPUs (AMD EPYC, Intel Xeon).", "levels of the glass in our DFT code, once with HSE06 and twice with dielectric-dependent PBE0, 6 runs (115 atoms): 338 to 557 s each on 16 vCPUs (AMD EPYC, Intel Xeon).", "melt and quench of the insulator on the channel with PET-MAD, 10 runs (237 atoms): 529 to 1,147 s each on 16 vCPUs (AMD EPYC, Intel Xeon).", "r²SCAN relaxation of the stack in our DFT code, 10 runs (237 atoms): 375 to 648 s each on 16 vCPUs (AMD EPYC, Intel Xeon)."]}